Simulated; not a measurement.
{"formula": "RaSr2Y6O12", "space_group": "P-6", "property": "relaxed structure and formation energy", "method": {"name": "r²SCAN", "program": "dft", "known_error": "On oxides and halides in our tests, it missed measured formation enthalpies by 0.07 eV per atom and volumes by 1% on average."}, "notes": ["A learned potential took the relaxation's first steps, and DFT finished it. No distortion of lower symmetry was looked for, except any that an order of spins or orbitals brings, so the crystal may be unstable against one.", "The values with spin–orbit coupling rest on a further run, with no atom moved. All the others leave it out.", "The hull is built from a list of measured and predicted phases of these elements, in the same method. Most of those were relaxed by a learned potential and then loosely by DFT, which in a few left the potential's cell as it was.", "In our tests the cohesive energies of 22 transition metals missed by 0.4 eV per atom on average, and a compound carries its elements' errors in proportion.", "A label such as Sr1 counts that element's sites, in the structure's order.", "The formation energy is relative to bcc Ra, fcc Sr (ferromagnetic in r²SCAN, unlike the real metal; the moments lower that metal by about 8 meV per Sr atom), hcp Y (ferromagnetic in r²SCAN, unlike the real metal; the moments lower that metal by about 40 meV per Y atom) and O₂ molecules.", "Our list of phases has no other structure of this formula, so none was compared.", "Nearly all the compounds of Ra from which the hull is built are copies of like elements' compounds, so a missing competing phase is likelier than usual.", "Radium has no stable isotope, so this crystal is radioactive.", "The gap in r²SCAN is typically 20 to 30% too narrow, by our tests."], "structure": {"cell": {"a": 10.341, "c": 3.439}, "sites": [["Ra", "1a", 0, 0, 0], ["Sr", "1c", "1/3", "2/3", 0], ["Sr", "1f", "2/3", "1/3", 0.5], ["Y", "3j", 0.3488, 0.0004, 0], ["Y", "3k", 0.0014, 0.6529, 0.5], ["O", "3j", 0.1166, 0.803, 0], ["O", "3j", 0.5233, 0.395, 0], ["O", "3k", 0.1231, 0.5204, 0.5], ["O", "3k", 0.2841, 0.1029, 0.5]], "relaxed_in": "r²SCAN", "before_relaxation": {"source": "a guess, made by putting other elements into another crystal's structure, with its cell estimated from like compounds, by learned potentials and a fit to DFT's volumes", "space_group": "P-6", "cell": {"a": 10.319, "c": 3.443}, "sites": [["Ra", "1a", 0, 0, 0], ["Sr", "1c", "1/3", "2/3", 0], ["Sr", "1f", "2/3", "1/3", 0.5], ["Y", "3j", 0.3506, 0.0017, 0], ["Y", "3k", 0.002, 0.6536, 0.5], ["O", "3j", 0.1166, 0.8052, 0], ["O", "3j", 0.5211, 0.3925, 0], ["O", "3k", 0.1234, 0.5203, 0.5], ["O", "3k", 0.2853, 0.1029, 0.5]]}}, "values": {"formation_energy_eV_per_atom": -3.58, "energy_above_hull_meV_per_atom": 8, "cohesive_energy_eV_per_atom": 6.62, "band_gap_eV": 3.61, "gap_is_direct": true, "least_direct_gap_eV": 3.61, "density_g_per_cm3": 5.87, "volume_Å3_per_atom": 15.17, "magnetic_order": "none", "formation_energy_with_spin_orbit_eV_per_atom": -3.581, "band_gap_with_spin_orbit_eV": 3.63, "least_direct_gap_with_spin_orbit_eV": 3.63, "dimensions_of_bonding": 3, "is_polar": false, "nearest_neighbours_Å": {"Y–O": 2.22, "Sr–O": 2.55, "Ra–O": 2.84}, "neighbours": {"Ra": "9 O (3 at 2.84 and 6 at 3.10 Å)", "Sr1": "9 O (6 at 2.58 and 3 at 3.19 Å)", "Sr2": "6 O at 2.55 Å [SrO₆ trigonal prism]", "Y1 and Y2": "6 O at 2.22 to 2.37 Å [YO₆ octahedron, angles 79 to 105°]", "O1": "3 Y (2 at 2.22 and 1 at 2.24 Å), 1 Ra at 2.84 Å and 1 Sr at 3.19 Å", "O2": "3 Y (1 at 2.29 and 2 at 2.37 Å) and 2 Sr at 2.55 Å", "O3": "3 Y (1 at 2.28 and 2 at 2.34 Å) and 2 Sr at 2.58 Å", "O4": "3 Y (1 at 2.28 and 2 at 2.29 Å) and 2 Ra at 3.10 Å"}, "shortest_distances_of_other_pairs_Å": {"Sr–Y": 3.37, "Ra–Ra": 3.44, "Sr–Sr": 3.44, "Y–Y": 3.44, "Ra–Y": 3.61}, "lowest_mixture_of_other_formulas": [{"formula": "SrY2O4", "space_group": "Pnma", "share_of_atoms": 0.667, "formation_energy_eV_per_atom": -3.626, "structure_is_from": "the Materials Project"}, {"formula": "Ra3Y4O9", "space_group": "R32", "share_of_atoms": 0.254, "formation_energy_eV_per_atom": -3.401, "structure_is_by_analogy": true}, {"formula": "Y2O3", "space_group": "Ia-3", "share_of_atoms": 0.079, "formation_energy_eV_per_atom": -3.871, "structure_is_from": "the Materials Project"}], "energy_above_that_mixture_meV_per_atom": 8}, "notes_on_the_results": {"notes": ["Through its 9 O, Ra shares faces with 2 Ra and 3 Y, edges with 6 Y, and corners with 3 Sr and 6 Y. Through its 9 O, Sr1 shares faces with 2 Sr and 3 Y, edges with 6 Y, and corners with 3 Ra and 6 Y. Through its 6 O, Sr2 shares faces with 2 Sr, edges with 3 Y, and corners with 12 Y. Through its 6 O, Y1 shares faces with 1 Ra and 1 Sr, edges with 4 Y, and corners with 2 Ra, 4 Sr and 4 Y (Y–O–Y 122 to 126°). Through its 6 O, Y2 shares edges with 2 Ra, 3 Sr and 4 Y, and corners with 2 Sr and 4 Y (Y–O–Y 122 to 126°).", "The relaxed crystal is itself among the listed phases, one built by analogy with a form of BaSr₂Y₆O₁₂.", "No moments survive from a start with parallel spins.", "The band gap is direct, at Γ."]}, "run_times": {"relaxation_and_ground_state": ["The learned potential PET-MAD, first guess at the structure, which DFT may not use (21 atoms): 13 s on 4 vCPUs (AMD EPYC).", "r²SCAN single point, 3 runs (21 atoms): from 10 s (24 k-points) to 61 s (63 k-points, spin-polarised) on 4 vCPUs (AMD EPYC), summing to 96 s.", "r²SCAN relaxation (21 atoms, 63 k-points, 7 steps): 52 s on 16 vCPUs (Intel Xeon).", "r²SCAN single point with band energies (21 atoms, 63 k-points, bands at 40 k-points): 33 s on 16 vCPUs (Intel Xeon).", "r²SCAN single point with band energies (21 atoms, 63 k-points, bands at 11 k-points): 23 s on 4 vCPUs (AMD EPYC).", "r²SCAN+SOC single point with band energies (21 atoms, 24 k-points, bands at 8 k-points): 88 s on 16 vCPUs (Intel Xeon).", "Together these used 55 vCPU-minutes."]}}